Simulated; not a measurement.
{"formula": "BaTiIrO6", "space_group": "P312", "property": "phonon spectrum", "method": {"name": "harmonic phonons by finite displacements in r²SCAN", "program": "The DFT code for the forces and phonopy 4.13 for the dynamical matrices, with our own scripts for the force constants, their interpolation and the sums", "known_error": "In our tests of r²SCAN on magnetic insulators, mostly with a U, the highest optical frequency at Γ, without any longitudinal shift, was typically 1% from the measured one and at worst 35% (17 crystals), and the entropy, which lacks the spins' part, up to 22% too low (4). Those tests had phonopy's usual interpolation, and not this one, which hasn't been tested against measurement. It's least sure for the softest sound waves, which it can make too stiff or too soft, and so for the displacements, above all in layers, chains or molecules."}, "notes": ["The force constants are from frozen waves at 6 distinct wavevectors, on a superlattice that is at least 10 Å across.", "Its magnetic state has less symmetry than its space group, as has any distortion that comes with it, which can split modes, and where it makes two kinds of one named point, the softer is listed.", "The LO–TO splitting is from Born charges and ε∞ found by perturbation theory with PBEsol+U, on the crystal as relaxed in PBEsol+U, with a U of 2.5 eV on Ir, so the longitudinal modes and the highest frequency are less sure than the rest.", "The sums over the modes are given whether or not the crystal survives to each temperature, and leave out anharmonicity, thermal expansion and the spins' part.", "An instability between the calculated wavevectors could be missed, as could a weak one to a uniform strain.", "The Debye temperature is that of a Debye spectrum with the same mean frequency, and can lie far from the usual one, which rests on the sound waves.", "The values leave out spin–orbit coupling.", "The remaining notes are on the crystal's structure and ground state.", "With spin–orbit coupling a gap in r²SCAN is usually too narrow, so it needn't be nearer the real one than the gap without.", "The magnetic orders were compared without spin–orbit coupling, which is strong on Ir, and can change which is lowest.", "r²SCAN can choose the wrong magnetic order, or give one to a crystal that really has none."], "caution": "The crystal's structure or ground state is in some doubt; see the notes after the results.", "values": {"has_imaginary_modes": false, "highest_frequency_cm-1": 714, "optical_frequencies_at_gamma_cm-1": [44, 88, 88, 109, 183, 188, 225, 258, 264, 267, 296, 298, 395, 398, 438, 455, 456, 561, 562, 609, 630, 632, 646, 714], "frequencies_at_zone_boundary_cm-1": {"L": [26, 57, 77, 97, 100, 131, 159, 178, 207, 215, 233, 266, 268, 287, 331, 402, 438, 439, 474, 548, 578, 583, 602, 620, 650, 670, 690], "M": [41, 55, 73, 92, 104, 131, 162, 177, 204, 216, 240, 262, 270, 286, 326, 402, 435, 447, 467, 554, 557, 592, 604, 631, 635, 682, 696], "A": [44, 53, 53, 73, 73, 95, 145, 173, 179, 231, 245, 266, 268, 299, 301, 399, 401, 450, 459, 459, 569, 570, 620, 621, 645, 686, 710]}, "dispersion_cm-1": {"(ζ, 0, 0)": {"ζ = 0": [0, 0, 0, 44, 88, 93, 109, 183, 188, 225, 258, 266, 296, 298, 323, 397, 438, 453, 456, 537, 561, 602, 609, 632, 646, 648, 714], "ζ = 1/4*": [33, 55, 63, 77, 98, 115, 118, 184, 199, 224, 247, 260, 287, 290, 323, 401, 435, 452, 464, 544, 558, 600, 606, 632, 639, 667, 710], "ζ = 1/2": [41, 55, 73, 92, 104, 131, 162, 179, 207, 215, 236, 264, 272, 285, 325, 405, 435, 449, 469, 555, 558, 590, 607, 632, 636, 688, 700]}, "(ζ, ζ, 0)": {"ζ = 0": [0, 0, 0, 44, 88, 93, 109, 183, 188, 225, 258, 265, 296, 298, 325, 396, 438, 452, 455, 536, 561, 605, 609, 631, 646, 648, 714], "ζ = 1/3*": [60, 62, 88, 105, 112, 114, 170, 190, 206, 213, 241, 257, 269, 292, 330, 412, 430, 448, 462, 547, 575, 586, 593, 622, 659, 682, 688], "ζ = 1/2": [41, 55, 73, 92, 104, 131, 162, 179, 207, 215, 236, 264, 272, 285, 325, 405, 435, 449, 469, 555, 558, 590, 607, 632, 636, 688, 700]}, "(0, 0, ζ)": {"ζ = 0": [0, 0, 0, 44, 88, 88, 145, 183, 188, 232, 258, 265, 267, 296, 298, 395, 398, 448, 455, 456, 561, 562, 630, 632, 646, 670, 714], "ζ = 1/4*": [34, 34, 42, 66, 83, 83, 146, 178, 184, 230, 253, 266, 268, 297, 300, 397, 400, 449, 457, 458, 564, 566, 625, 628, 645, 678, 713], "ζ = 1/2": [44, 53, 53, 73, 73, 95, 145, 173, 179, 231, 245, 266, 268, 299, 301, 399, 401, 450, 459, 459, 569, 570, 620, 621, 645, 686, 710]}}, "density_of_states": {"bin_width_cm-1": 40, "percent_of_modes": [1, 11, 8, 5, 6, 8, 8, 5, 3, 0, 7, 8, 0, 4, 8, 7, 6, 4]}, "mean_frequency_cm-1": 345, "mean_frequency_by_element_cm-1": {"Ba": 87, "Ti": 263, "Ir": 185, "O": 428}, "debye_temperature_of_the_mean_frequency_K": 662, "widest_gap_cm-1": 61, "branch_groups": [{"branches": 15, "range_cm-1": [0, 334], "kinetic_energy_percent": {"O": 46, "Ba": 20, "Ir": 17, "Ti": 17}}, {"branches": 12, "range_cm-1": [395, 714], "kinetic_energy_percent": {"O": 93}}], "zero_point_energy_meV_per_atom": 64.2, "vibrational_free_energy_meV_per_atom": {"50 K": 64, "100 K": 61, "200 K": 50, "298 K": 31, "600 K": -64, "1000 K": -246}, "vibrational_entropy_J_per_K_mol_atoms": {"50 K": 2.5, "100 K": 7.0, "200 K": 15.3, "298 K": 22.2, "600 K": 37.2, "1000 K": 49.3}, "isochoric_heat_capacity_J_per_K_mol_atoms": {"50 K": 4.3, "100 K": 8.8, "200 K": 15.4, "298 K": 19.2, "600 K": 23.2, "1000 K": 24.3}, "isochoric_specific_heat_at_298_K_J_per_g_K": 0.365, "mean_on_site_force_constant_N_per_m": {"Ba": 77, "Ti": 260, "Ir": 714, "O": 206}, "rms_displacement_along_one_axis_at_298_K_Å": {"Ba": 0.102, "Ti": 0.095, "Ir": 0.077, "O": 0.101}, "rms_displacement_along_one_axis_at_0_K_Å": {"Ba": 0.04, "Ti": 0.045, "Ir": 0.03, "O": 0.059}, "rms_displacement_by_axis_at_298_K_Å": {"Ba": {"c": 0.081, "perpendicular to c": 0.112}, "Ti": {"c": 0.119, "perpendicular to c": 0.079}, "Ir": {"c": 0.09, "perpendicular to c": 0.07}, "O": {"c": 0.104, "perpendicular to c": 0.099}}}, "structure": {"cell": {"a": 5.192, "c": 5.76}, "sites": [["Ba", "1a", 0, 0, 0], ["Ti", "1d", "1/3", "2/3", 0.5], ["Ir", "1f", "2/3", "1/3", 0.5], ["O", "6l", 0.3868, 0.0052, 0.6881]], "relaxed_in": "r²SCAN", "starting_structure": "a calculated one from the Alexandria database"}, "ground_state": {"method": "r²SCAN", "program": "dft", "energy_above_hull_meV_per_atom": 35, "magnetic_order": "antiferromagnetic", "kind_of_order_is_decided_in_this_method": null}, "notes_on_the_results": {"notes": ["For the interpolation, each force constant, apart from the dipoles' part, which is summed by Ewald's method, is shared among its pair's periodic images, with weights that fall as the seventh power of their distance, and the shares are then adjusted to meet Born and Huang's conditions of rotational invariance and zero stress. That leaves the modes at the superlattice's own wavevectors as they were calculated.", "The optical frequencies at Γ are without the shift of the longitudinal modes, which takes none above the highest.", "The zone's boundary is listed only where a wave doubles the cell. The softest mode there has 42% of its kinetic energy on Ba, 27% on Ir and 24% on O, and moves the atoms mostly perpendicular to c. O moves furthest.", "The forces are those of its calculated antiferromagnetic order at 0 K.", "The dispersion's lines are in the reciprocal axes of the conventional cell, and run from Γ up to the wave that doubles the primitive cell. A point with * is interpolated, which is least sure for the lowest branches, and can make a real mode imaginary, or an imaginary one real. At ζ = 0 the longitudinal modes have their shift for that direction. The moments make some equivalent directions unlike. Each line is only one of those, and its indices don't say which.", "The remaining notes are on the crystal's structure and ground state.", "Without a U, the gap in r²SCAN of a compound with moments on an open d shell can be several times too narrow."]}, "run_times": {"this_property": ["r²SCAN single point, 128 runs (spin-polarised): from 16 s (18 atoms, 192 k-points) to 82 s (36 atoms, 96 k-points) on 16 vCPUs (AMD EPYC), summing to 97 min.", "PBEsol+U single point (18 atoms, 36 k-points, spin-polarised): 19 s on 4 vCPUs (AMD EPYC).", "PBEsol+U single point, 2 runs (18 atoms, spin-polarised): 18 s (150 k-points) and 24 s (192 k-points) on 16 vCPUs (AMD EPYC).", "PBEsol+U relaxation (18 atoms, 72 k-points, spin-polarised, 6 steps): 21 s on 16 vCPUs (AMD EPYC).", "PBEsol+U single point with band energies, 3 runs (18 atoms, 150 k-points, spin-polarised): from 19 s (bands at 10 k-points) to 47 s (bands at 176 k-points) on 16 vCPUs (AMD EPYC), summing to 98 s.", "PBEsol+U DFPT permittivity and Born charges with their ground state (18 atoms, 150 k-points, further k-points of its own for the field's response, spin-polarised): 88 s on 16 vCPUs (AMD EPYC).", "phonopy, phonon spectrum and thermal properties from given force constants (9 atoms): 4 s on 4 vCPUs (AMD EPYC).", "phonopy, phonon spectrum and thermal properties from given force constants (9 atoms): 26 s on 1 vCPU (Intel Xeon).", "phonopy, phonon density of states from given force constants (9 atoms): 11 s on 1 vCPU (Intel Xeon).", "phonopy, phonon dispersion from given force constants (9 atoms): 1 s on 1 vCPU (Intel Xeon).", "Together these used 27 vCPU-hours."]}}